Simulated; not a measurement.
{"formula": "SiC", "space_group": "P6_3mc", "property": "point defect", "of": {"defect": "Ga on Si's site", "site": ["Si", "2b", "1/3", "2/3", 0.2501]}, "method": {"name": "HSE06 supercell at one k-point, with the atoms relaxed from where r²SCAN left them after a search in PBEsol, and corrected for its size, with r²SCAN's changes of energy in a larger supercell of 184 atoms", "program": "VASP 6.6.1, with our DFT code for the band gap and the permittivities, and pydefect 0.10.1 for the correction", "known_error": "Only two deep acceptors' levels were checked, which were 0.06 and 0.13 eV deeper than measured; it binds localised holes less deeply than our study in r²SCAN, by up to 2 eV in the widest gaps; those tests had no larger supercell and no relaxation in the hybrid. This method failed a later check on impurities of many sorts, though it would have passed without the cases in Ge. It missed 11 of 52 measured levels, and we allowed at most a fifth. With each missed one put at a band edge, it was off by 17% of the gap on average, and a guess of mid-gap by 24%. That leaves out 54 more, which it hadn't settled or hadn't been run for. Of the 33 in hosts other than Ge it missed 2, and was off by 9%, against that guess's 24%."}, "notes": ["Only the nearest neighbours are listed, so longer bonds may be left out. An element's sites are numbered in the order in which the structure lists them.", "The remaining notes are on the crystal's structure and ground state.", "A crystal with this formula and space group has been made, but this one began from another, predicted structure, and needn't have the same arrangement of atoms.", "The gap in r²SCAN is typically 20 to 30% too narrow, by our tests."], "caution": "Some of these results are doubtful; see the notes after them.", "structure": {"cell": {"a": 3.078, "c": 10.076}, "sites": [["Si", "2a", 0, 0, 0], ["Si", "2b", "1/3", "2/3", 0.2501], ["C", "2a", 0, 0, 0.1874], ["C", "2b", "1/3", "2/3", 0.4381]], "relaxed_in": "r²SCAN", "starting_structure": "a calculated one from the Alexandria database"}, "values": {"host_band_gap_eV": 3.14, "stable_charges": [0, -1], "further_charges_may_be_stable": true, "transition_levels": [{"charges": "0/-1", "above_valence_band_eV": null, "below_conduction_band_eV": null}]}, "ground_state": {"method": "r²SCAN", "program": "our DFT code", "energy_above_hull_meV_per_atom": 0, "magnetic_order": "none"}, "notes_on_the_results": {"notes": ["Charges from +1 to −1 were calculated, in a supercell of 96 atoms whose images lie 10.1 Å apart. There, at one mean-value k-point, away from Γ, VASP relaxed 16 defect structures with PBEsol, and then, with r²SCAN, the best at each charge that the defect held. A relaxation stops, often at its first step in the second functional, once it is predicted to gain under 4 meV more in the first or 8 meV in the second, and that gain is counted. One that runs out of steps may have up to 50 meV left. The size correction (after Kumagai and Oba) uses a static permittivity of 9.8 to 10.4 by axis. Each of two sites of Si had its own search through the charges. The numbers here are for the site Si2, on which the defect costs least in r²SCAN, to within 0.05 eV, at a charge of 0.", "VASP then relaxed the perfect cell and two of the defect's structures in HSE06, on the same lattice. The perfect cell's atoms hardly moved. The valence-band top is the perfect cell's highest level, moved by r²SCAN's step from its k-point to the true top, and the gap of 3.1 eV is HSE06's by our DFT code.", "A carrier is widely spread in the hybrid. In so small a cell its exchange with itself and the size correction then make its level too deep, so that isn't settled. In our tests such acceptors came out 0.15 to 0.35 eV deeper than measured.", "With r²SCAN, VASP also relaxed the states that are stable or nearly so in a larger supercell, of 184 atoms whose images lie 13.0 Å apart, and corrected them likewise. That changed their energies by +0.01 eV at 0 and −0.01 eV at −1. HSE06 wasn't run in that cell, and its energies at those charges are given the same changes.", "As the Fermi level rises through the gap, the defect's charge goes from 0 to −1. (0/−1) isn't settled, and came out 0.34 eV above the valence-band top and 2.81 eV below the conduction-band bottom. No positive state was found to be stable in the gap (but no starting structure put a second hole into the first one's distortion).", "Counting from the valence-band top, the study from r²SCAN's energies, in the same gap, has (0/−1) at 0.37 eV. That study's energy at a charge of 0 isn't plain r²SCAN's, whose self-interaction tends to spread a carrier. The trapped hole's energy is taken from its orbital, as calculated in the same structure without that carrier.", "At a charge of −1, it has 4 C at 2.00 Å, where Si had 4 C at 1.89 Å. At a charge of 0, with one unpaired electron and 33% of the atoms' spin on four C, it has 4 C at 1.98 to 2.02 Å, where Si had 4 C at 1.89 Å.", "The defect's own relaxation in HSE06 gained 0.08 eV at 0 and 0.00 eV at −1. At a charge of 0 a carrier has a wide orbital, which in so small a cell gains up to 0.13 eV too much by exchange with itself, so it may be bound that much less. With self-interaction taken out, the study in r²SCAN traps a hole 0.37 eV from the valence-band top, at a charge of 0. Methods can differ by half an eV or more on such a carrier, even on one structure.", "The following capture's numbers are only for information, and aren't settled, since its level isn't. At a charge of 0 the defect can capture an electron from the conduction-band bottom, which frees 2.81 eV. The atoms then move, by 0.3 amu^½ Å in mass-weighted distance, and give 0.14 eV to phonons, so the emission peaks at 2.66 eV. Of that relaxation, 0.08 eV is the correction for the cell's size, mostly for the ions' polarisation beyond it. The motion and its forces are only those within the cell. They relax too little within the cell for the phonons' energy to be told from noise, but by a classical estimate the band is 0.20 eV wide at half its height at 300 K. As it came, that energy is 88 meV, for a Huang–Rhys factor of 1.6, which is only for information. The two states' parabolas cross 12.3 eV up, which is the classical barrier to capture without light. Any error in HSE06's gap passes into these energies.", "The levels on the other site are only for information, and are from r²SCAN's energies in the first supercell, counted from HSE06's valence-band top. On Si1 it costs 0.06 eV more in mid-gap, and has (0/−1) at 0.21 eV.", "HSE06 often makes so wide a gap too narrow, by a few tenths of an eV or, in the widest, by over 2 eV, so levels may lie further from one edge or both than is given, and one just inside the true gap may be missed.", "The remaining notes are on the crystal's structure and ground state.", "Another structure of this formula is level with the crystal within the error of its estimate. The estimate rests on a stored DFT result in VASP's r²SCAN, shifted by a fit to the scale of our DFT code's r²SCAN. Only the shift depends on a structure that a learned potential relaxed."]}, "run_times": {"this_property": ["Our DFT code, r²SCAN single point (8 atoms, 192 k-points): 10 s on 4 vCPUs (Intel Xeon).", "Our DFT code, HSE06 single point with band energies (8 atoms, 192 k-points, bands at 2 k-points): 10 s on 16 vCPUs (Intel Xeon).", "Our DFT code, r²SCAN single point with band energies (8 atoms, 300 k-points, bands at 4 k-points): 7 s on 4 vCPUs (Intel Xeon).", "Our DFT code, r²SCAN DFPT Γ-point phonons, permittivity and Born charges with their ground state (8 atoms, 192 k-points, 192-point k-mesh for the density and further k-points of its own for the field's response): 13 s on 16 vCPUs (Intel Xeon).", "pydefect, finite-size charge corrections, 25 runs: 2 to 3 s each on 4 vCPUs (AMD EPYC), summing to 52 s.", "Its runs, timed or not, include those on the perfect crystal, and the semilocal search for the defect's structures."]}}